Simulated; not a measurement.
{"formula": "Y3InS6", "space_group": "Cmc2_1", "property": "spin–orbit splittings at the band edges", "method": {"name": "r²SCAN with spin–orbit coupling", "program": "dft", "known_error": "In our tests on 11 semiconductors with no atom heavier than tellurium, r²SCAN's split-off energies were typically 5% under the measured ones (in Carrier and Wei, arXiv:cond-mat/0403409), while its gaps are usually too narrow, and its spin splittings have had only one test against measurement (Sakano et al., arXiv:1205.3005)."}, "notes": ["The bands, and so the gap, were made self-consistent with spin–orbit coupling, with no atom moved.", "Coordinates of k are in the reciprocal axes of the conventional cell.", "The remaining notes are on the crystal's structure and ground state.", "The gap in r²SCAN is typically 20 to 30% too narrow, by our tests."], "values": {"r²SCAN_gap_without_the_coupling_eV": 2.43, "r²SCAN_gap_with_the_coupling_eV": 2.42, "valence_top_at": "zone-boundary point k = (0, 1, 0)", "conduction_bottom_at": "near k = (0.25, 0, 0.4)", "valence_spin_splitting_meV": 0, "valence_spin_splitting_coefficient_α_eV_Å": "under 0.05", "conduction_spin_splitting_meV": 5}, "structure": {"cell": {"a": 10.72, "b": 13.388, "c": 6.594}, "sites": [["Y", "4a", 0, 0.096, 0], ["Y", "8b", 0.1865, 0.4009, 0.0863], ["In", "4a", 0, 0.2986, 0.6129], ["S", "4a", 0, 0.2806, 0.2464], ["S", "4a", 0, 0.466, 0.7821], ["S", "8b", 0.1627, 0.031, 0.2912], ["S", "8b", 0.1719, 0.2279, 0.8167]], "relaxed_in": "r²SCAN", "starting_structure": "a calculated one from the Alexandria database"}, "ground_state": {"method": "r²SCAN", "program": "dft", "energy_above_hull_meV_per_atom": 13, "magnetic_order": "none"}, "notes_on_the_results": {"notes": ["Without the coupling, neither edge is a threefold level that lies clear of the other bands, so no split-off energy is given.", "Spins at the valence edge: the band's two branches lie within 1 meV of each other. Near the zone-boundary point k = (0, 1, 0) they have no splitting that is linear in k, or one with a coefficient under 0.05 eV Å. The fit gives about 0.007, which is too small to be resolved here.", "Spins at the conduction edge: the band's two branches lie 4.6 meV apart. The edge lies 0.177 Å⁻¹ from the zone-boundary point k = (0, 0, 0.5), where time reversal makes them meet, and 56 meV lower than the band there. That is more than the splitting, so the edge has been moved by something else, and no linear coefficient describes it."]}, "run_times": {"this_property": ["r²SCAN+SOC single point with band energies (20 atoms, 24 k-points, with a search for the band edges over many further k-points): 74 s on 16 vCPUs (AMD EPYC)."]}}